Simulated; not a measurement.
{"formula": "BaMo2TeO9", "space_group": "P2_1", "property": "surface energy and band edges", "of": {"face": "(1 0 2)", "termination": "O, with O at 0.44 Å beneath it as cut"}, "method": {"name": "r²SCAN on a slab", "program": "dft"}, "notes": ["The cut isn't flat, but goes round some atoms.", "The cut breaks 9.3 Ba–O (2.73 to 3.23 Å), 3.7 Mo–O (2.22 to 2.27 Å) and 1.9 Te–O (2.29 Å) bonds per nm², for the two new faces together.", "The slab is bare and stoichiometric. A learned potential (PET-OMat) chose its cut and starting positions, from which r²SCAN relaxed it, with its middle held.", "The values leave out spin–orbit coupling.", "The remaining notes are on the crystal's structure and ground state.", "In a wide-gap oxide of Ti, V, Nb, Ta, Mo or W, the gap in r²SCAN is typically 0 to 15% below the measured edge of absorption, by our tests."], "caution": "Some of these results are doubtful; see the notes after them.", "values": {"surface_energy_J_per_m2": null, "ionisation_energy_eV": null, "electron_affinity_eV": null}, "structure": {"cell": {"a": 5.566, "b": 7.488, "c": 8.852, "beta": 90.74}, "sites": [["Ba", "2a", 0.2221, 0, 0.4333], ["Mo", "2a", 0.2759, 0.5273, 0.2719], ["Mo", "2a", 0.2893, 0.7065, 0.8254], ["Te", "2a", 0.1168, 0.2682, 0.9227], ["O", "2a", 0.0029, 0.1492, 0.6947], ["O", "2a", 0.0393, 0.4864, 0.8312], ["O", "2a", 0.0484, 0.3492, 0.1289], ["O", "2a", 0.2103, 0.6868, 0.0578], ["O", "2a", 0.211, 0.7237, 0.6343], ["O", "2a", 0.2737, 0.3727, 0.4183], ["O", "2a", 0.4716, 0.9081, 0.8566], ["O", "2a", 0.4844, 0.0495, 0.171], ["O", "2a", 0.4823, 0.6845, 0.3363]], "relaxed_in": "r²SCAN", "starting_structure": "a measured one from the Crystallography Open Database", "slab": {"atoms": 130, "thickness_A": 17.2, "surface_cell": {"a": 7.49, "b": 14.31, "gamma": 90.0}}}, "ground_state": {"method": "r²SCAN", "program": "dft", "energy_above_hull_meV_per_atom": 4, "magnetic_order": "none"}, "notes_on_the_results": {"notes": ["More than 3.5 Å below the face, neighbouring atoms move 0.5 Å against each other as the slab relaxes, so it may no longer be a piece of this crystal. So its figures are unreliable, and none is given as a value."], "on_the_method": {"known_error": "None applies, since it gives no value."}}, "run_times": {"this_property": ["The learned potential PET-OMat, first guess at the structure, which DFT may not use (26 atoms): 10 s on 4 vCPUs (Intel Xeon).", "The learned potential PET-OMat, screening and relaxations of candidate slabs, 5 runs: from 2.6 min (at most 128 atoms, 1 face) to 18 min (at most 128 atoms, 14 faces) on 16 vCPUs, summing to 38 min.", "r²SCAN relaxation in a fixed cell, 9 runs (cell with vacuum): from 39 s (52 atoms, 6 k-points, 10 steps) to 2.0 min (130 atoms, 6 k-points, 10 steps) on 16 vCPUs (AMD EPYC), summing to 8.8 min.", "r²SCAN single point, 12 runs: from 21 s (52 atoms, 12 k-points, cell with vacuum) to 5.1 min (78 atoms, 70 k-points, cell with vacuum) on 16 vCPUs (AMD EPYC), summing to 12 min.", "r²SCAN single point, 7 runs: from 25 s (26 atoms, 36 k-points) to 50 s (52 atoms, 4 k-points, cell with vacuum) on 4 vCPUs (AMD EPYC), summing to 3.8 min.", "r²SCAN single point with band energies, 4 runs (cell with vacuum): from 78 s (78 atoms, 9 k-points, bands at 16 k-points) to 3.6 min (130 atoms, 6 k-points, bands at 14 k-points) on 16 vCPUs (AMD EPYC), summing to 8.1 min.", "r²SCAN single point with band energies, 2 runs (26 atoms, bands at 1 k-point): 17 s (16 k-points) and 19 s (24 k-points) on 4 vCPUs (AMD EPYC).", "HSE06 single point with band energies (26 atoms, 16 k-points, bands at 4 k-points): 42 s on 16 vCPUs (AMD EPYC).", "HSE06 single point, 3 runs (52 atoms, cell with vacuum): from 65 s (4 k-points) to 93 s (6 k-points) on 16 vCPUs (AMD EPYC), summing to 4.0 min.", "Together these used 19 vCPU-hours.", "These runs were for 6 cuts of its faces together."]}}